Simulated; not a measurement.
{"formula": "Tl2GeOS2", "space_group": "P-1", "property": "Bader charges", "method": {"name": "r²SCAN+rVV10, with Bader's analysis of the density", "program": "our DFT code", "known_error": "In our tests on over 100 crystals, our DFT code's and VASP's mean charges of an element differed by 0.01 e in the median, and by about 0.3 e at most, in perchlorates, where our DFT code's match a calculation with all the electrons."}, "notes": ["A Bader charge is not an oxidation state: in a salt it's usually smaller, and in an alloy it also counts how the atoms share the space.", "Our own script averages the atoms' charges, and gives any maximum of the density on a bond between two like atoms of a non-metal or metalloid to those atoms.", "The values leave out spin–orbit coupling.", "The remaining notes are on the crystal's structure and ground state.", "The gap in r²SCAN+rVV10 is typically 20 to 30% too narrow, by our tests.", "With spin–orbit coupling a gap in r²SCAN+rVV10 is usually too narrow, so it needn't be nearer the real one than the gap without."], "structure": {"cell": {"a": 6.617, "b": 6.961, "c": 7.521, "alpha": 85.87, "beta": 69.59, "gamma": 63.7}, "sites": [["Tl", "2i", 0.103, 0.0749, 0.1549], ["Tl", "2i", 0.2286, 0.3368, 0.6719], ["Ge", "2i", 0.421, 0.4616, 0.1794], ["O", "2i", 0.2975, 0.546, 0.9885], ["S", "2i", 0.2484, 0.7163, 0.4074], ["S", "2i", 0.5391, 0.854, 0.7408]], "relaxed_in": "r²SCAN+rVV10", "starting_structure": "a calculated one from the Open Quantum Materials Database"}, "values": {"mean_charges_e": {"Tl": 0.64, "Ge": 1.83, "O": -1.28, "S": -0.92}, "mean_basin_volumes_Å3": {"Tl": 29.9, "Ge": 10.6, "O": 16.0, "S": 29.2}}, "ground_state": {"method": "r²SCAN+rVV10", "program": "our DFT code", "energy_above_hull_meV_per_atom": 58, "magnetic_order": "none"}, "run_times": {"this_property": ["Our DFT code, r²SCAN+rVV10 single point with Bader charges (12 atoms, 150 k-points): 16 s on 16 vCPUs (Intel Xeon)."]}}